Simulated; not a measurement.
{"formula": "Bi5Ti2O12", "space_group": "C2/m", "property": "electric field gradients and quadrupole couplings", "method": {"name": "r²SCAN", "program": "dft", "known_error": "In our tests on 74 crystals, none a known magnet or with a U, 83 quadrupole couplings lay typically 10% from the measured ones, but small ones can be far off, and in four salts with nearly degenerate d orbitals Fe's Mössbauer splittings were mostly 1.6 to 3 times too large."}, "notes": ["The gradients are for atoms at rest. Vzz is the tensor's principal value of largest size. A coupling is the size of eQVzz/h, for the isotope's tabulated quadrupole moment Q (Stone, IAEA, INDC(NDS)-0833, 2021, and for Bi arXiv:2503.19488). A site's number counts its element's sites in the structure's order. The gradients are calculated with harder PAW data than usual, which can change the gradients at elements other than Bi by about a tenth.", "Spin–orbit coupling is left out, which can move the gradients at and beside Bi. In our tests it moved some heavy elements' by next to nothing, and Bi's in Bi₂Se₃ by over half.", "The gradients are those of the magnetic state, whose order, uneven filling of the orbitals or slight distortion can give a site a gradient or an asymmetry that the structure's symmetry forbids. Where it makes a site's atoms differ, the largest is given. An NQR line leaves out the hyperfine field of that order, which would split it.", "The remaining notes are on the crystal's structure and ground state.", "Without a U, r²SCAN can turn an insulating oxide or halide with moments into a metal.", "r²SCAN can give a metal moments that are too large, or that the real one lacks, and can choose the wrong order."], "caution": "Some of these results are doubtful; see the notes after them.", "structure": {"cell": {"a": 12.642, "b": 6.057, "c": 7.321, "beta": 107.55}, "sites": [["Bi", "2a", 0, 0, 0], ["Bi", "4i", 0.3085, 0, 0.1484], ["Bi", "4i", 0.3121, 0, 0.6662], ["Ti", "4h", 0, 0.2383, 0.5], ["O", "4i", 0.0018, 0, 0.3241], ["O", "4i", 0.4996, 0, 0.68], ["O", "8j", 0.1417, 0.242, 0.072], ["O", "8j", 0.1598, 0.2676, 0.5863]], "relaxed_in": "r²SCAN", "starting_structure": "a calculated one from the Alexandria database"}, "values": {"sites": {"Bi1": {"Vzz_1e21_V_per_m2": 34.2, "asymmetry": 0.57, "Vzz_axis": "along c (towards a neighbouring O)", "isotope": "209Bi", "quadrupole_coupling_size_MHz": 349, "highest_NQR_line_MHz": 56.6}, "Bi2": {"Vzz_1e21_V_per_m2": -9.72, "asymmetry": 0.33, "Vzz_axis": "at 38° to its shortest bond (to O)", "isotope": "209Bi", "quadrupole_coupling_size_MHz": 99.2, "highest_NQR_line_MHz": 16.4}, "Bi3": {"Vzz_1e21_V_per_m2": 3.79, "asymmetry": 0.82, "Vzz_axis": "along b", "isotope": "209Bi", "quadrupole_coupling_size_MHz": 38.6, "highest_NQR_line_MHz": 6.07}, "Ti": {"Vzz_1e21_V_per_m2": -4.24, "asymmetry": 0.9, "isotope": "49Ti", "quadrupole_coupling_size_MHz": 25.3, "highest_NQR_line_MHz": 4.95}, "O1": {"Vzz_1e21_V_per_m2": 4.66, "asymmetry": 0.87, "isotope": "17O", "quadrupole_coupling_size_MHz": 2.88, "highest_NQR_line_MHz": 0.778}, "O2": {"Vzz_1e21_V_per_m2": 2.86, "asymmetry": 0.71, "isotope": "17O", "quadrupole_coupling_size_MHz": 1.77, "highest_NQR_line_MHz": 0.491}, "O3": {"Vzz_1e21_V_per_m2": 6.72, "asymmetry": 0.33, "isotope": "17O", "quadrupole_coupling_size_MHz": 4.16, "highest_NQR_line_MHz": 1.22}, "O4": {"Vzz_1e21_V_per_m2": 2.69, "asymmetry": 0.68, "isotope": "17O", "quadrupole_coupling_size_MHz": 1.67, "highest_NQR_line_MHz": 0.464}}}, "ground_state": {"method": "r²SCAN", "program": "dft", "energy_above_hull_meV_per_atom": 62, "magnetic_order": "ferromagnetic", "kind_of_order_is_decided_in_this_method": false}, "notes_on_the_results": {"notes": ["By Löwdin's projections, Bi1's p orbital along the axis of Vzz holds 0.50 electrons, and the two across it 0.54 each on average; Bi2's p orbital along the axis of Vzz holds 0.54 electrons, and the two across it 0.53 each on average; Bi3's p orbital along the axis of Vzz holds 0.52 electrons, and the two across it 0.52 each on average. These counts move charge from anions to cations, so they compare only between sites with like neighbours, and to about 0.03 electron. In our tests an imbalance of under 0.2 electron followed the gradient poorly.", "At Ti, O1, O2, O3 and O4, a coarser mesh of k-points may change the gradient by up to a quarter, or by 0.04 × 10²¹ V/m² where it is small.", "Where the asymmetry is near 1, Vzz's sign and axis say little.", "The remaining notes are on the crystal's structure and ground state.", "The magnetic order is undecided, since the lowest states are too close to rank with confidence."]}, "run_times": {"this_property": ["r²SCAN single point with electric field gradients, 2 runs (19 atoms, spin-polarised, 800 eV cutoff): 1.9 min (336 k-points) and 4.5 min (768 k-points) on 16 vCPUs (AMD EPYC).", "r²SCAN single point (19 atoms, 336 k-points, spin-polarised): 53 s on 16 vCPUs (AMD EPYC).", "Together these used 2.0 vCPU-hours."]}}